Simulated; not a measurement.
{"formula": "WAl5", "space_group": "P6_322", "property": "Seebeck coefficient against doping and temperature", "of": {"carriers": "electrons"}, "method": {"name": "Boltzmann equation at a constant relaxation time, on HSE06's bands with spin–orbit coupling, as our own script fitted them to its levels and r²SCAN's", "program": "The DFT code and BoltzTraP2 26.3.1", "known_error": "In our tests on five undoped semimetals at 300 K, it had the wrong sign in two, and missed the measured coefficients by 8 to 79 μV/K, while it gave another, Fe₂VAl, a false gap of about 1 eV. In later tests with the DFT code on ScAs and WSi₂, whose bands overlap by over 1 eV, it had the right signs, and missed their small coefficients by up to 7 μV/K. Our only test on a doped crystal whose bands overlap by over 0.1 eV in r²SCAN was Cu₃SbSe₄, which is really a semiconductor, and there it missed measured coefficients by up to 370 μV/K. Our checks add no k-points between the lines that a note describes, so a value can occasionally be off by several times what they show, above all where many bands cross near an edge, as in a supercell."}, "notes": ["Each mass is that of one parabolic band with as many electrons and the same conductivity or Seebeck coefficient. Those are of the electrons alone, and count the undoped crystal's own among them.", "The values without an axis are for grains of all orientations side by side.", "While one sign of carrier conducts, the coefficient depends on how the relaxation time changes with energy, and not on its length. The second set of values has scattering in proportion to the density of states, which in doped crystals missed measurements by more, nearly always falling short, and sometimes had the wrong sign. Among undoped semimetals it had the measured sign in CoSi, NbP, NbAs, TaAs and ScAs, but on r²SCAN's bands not in Fe₂VAl.", "Doping only moves the Fermi level in the static crystal's bands, which is crude at 10²¹ per cm³. Phonon drag and polarons are left out, and whether the crystal can be so doped or so heated isn't calculated."], "caution": "Some of these results are doubtful; see the notes after them.", "structure": {"cell": {"a": 4.867, "c": 8.837}, "sites": [["W", "2c", "1/3", "2/3", 0.25], ["Al", "2b", 0, 0, 0.25], ["Al", "2d", "1/3", "2/3", 0.75], ["Al", "6g", 0.6625, 0, 0]], "relaxed_in": "r²SCAN", "starting_structure": "a calculated one from the Materials Project"}, "values": {"net_doping_per_cm3": [1e+18, 1e+19, 1e+20, 1e+21], "seebeck_coefficient_microvolt_per_K": {"300 K": [0, 0, 0, -2], "600 K": [0, 0, -1, -3], "900 K": [-1, -1, -2, -3]}, "seebeck_coefficient_with_scattering_by_density_of_states_microvolt_per_K": {"300 K": [16, 16, 17, 12], "600 K": [26, 26, 26, 23], "900 K": [29, 29, 30, 29]}, "seebeck_coefficient_by_axis_microvolt_per_K": {"a": {"300 K": [1, 1, 1, -1], "600 K": [2, 2, 1, -1], "900 K": [1, 1, 1, -1]}, "c": {"300 K": [-2, -2, -2, -4], "600 K": [-5, -5, -5, -7], "900 K": [-8, -8, -8, -9]}}, "conductivity_over_relaxation_time_1e18_per_ohm_m_s": {"300 K": [370, 370, 370, 370], "600 K": [370, 370, 370, 370], "900 K": [370, 370, 370, 370]}, "conductivity_over_relaxation_time_by_axis_1e18_per_ohm_m_s": {"a": {"300 K": [390, 390, 390, 390], "600 K": [390, 390, 390, 390], "900 K": [390, 390, 390, 390]}, "c": {"300 K": [320, 320, 320, 330], "600 K": [320, 320, 320, 340], "900 K": [320, 320, 320, 340]}}, "undoped_seebeck_coefficient_microvolt_per_K": {"300 K": 0, "600 K": 0, "900 K": -1}, "undoped_seebeck_coefficient_with_scattering_by_density_of_states_microvolt_per_K": {"300 K": 16, "600 K": 26, "900 K": 29}, "undoped_seebeck_coefficient_by_axis_microvolt_per_K": {"a": {"300 K": 1, "600 K": 2, "900 K": 1}, "c": {"300 K": -2, "600 K": -5, "900 K": -8}}, "undoped_conductivity_over_relaxation_time_1e18_per_ohm_m_s": {"300 K": 370, "600 K": 370, "900 K": 370}, "undoped_conductivity_over_relaxation_time_by_axis_1e18_per_ohm_m_s": {"a": {"300 K": 390, "600 K": 390, "900 K": 390}, "c": {"300 K": 320, "600 K": 320, "900 K": 320}}, "undoped_carriers_of_each_sign_per_cm3": {"300 K": 2.9e+21, "600 K": 2.9e+21, "900 K": 2.9e+21}, "fermi_level_above_the_conduction_band_bottom_eV": {"300 K": [1.31, 1.32, 1.33, 1.41], "600 K": [1.31, 1.31, 1.32, 1.4], "900 K": [1.3, 1.3, 1.31, 1.4]}, "conductivity_mass_in_electron_masses": {"300 K": [0.5, 0.5, 0.5, 0.52], "600 K": [0.5, 0.5, 0.5, 0.52], "900 K": [0.5, 0.5, 0.5, 0.52]}, "seebeck_mass_in_electron_masses": {"300 K": [0.57, 0.57, 0.61, 1.0], "600 K": [0.63, 0.64, 0.66, 0.92], "900 K": [0.66, 0.66, 0.68, 0.85]}, "highest_power_factor_over_relaxation_time_1e10_W_per_m_K2_s": {"300 K": 0.13, "600 K": 0.29, "900 K": 0.36}, "doping_at_that_power_factor_per_cm3": {"300 K": 1e+21, "600 K": 1e+21, "900 K": 1e+21}, "seebeck_coefficient_at_that_power_factor_microvolt_per_K": {"300 K": -2, "600 K": -3, "900 K": -3}, "overlap_of_these_bands_eV": 2.01}, "ground_state": {"method": "r²SCAN", "program": "dft", "energy_above_hull_meV_per_atom": 0, "magnetic_order": "none"}, "notes_on_the_results": {"notes": ["The bands are r²SCAN's, corrected by a fit to HSE06's own levels at 60 k-points. Near the edges the fit misses a point that is left out of it by about 11 meV, on average.", "The bands have an overlap of 2.01 eV, against an overlap of 1.83 eV in r²SCAN with spin–orbit coupling. A narrow gap or an overlap can change much with the method, and these results with it.", "Within 0.3 eV of their bottom, the conduction bands have minima at A (one valley). Valleys with a barrier of under 15 meV between them count as one. Where two bands cross, the interpolation can make the crossing look like a valley.", "The sums count the calculated bands' states within 1.2 eV of the band edges, with BoltzTraP2's limit on the Fermi function's argument (fd._FD_XMAX) set to 60. For the second set, our script finds the mean squared velocity at each energy in bins of 0.005 meV, on up to eight randomly shifted k-meshes.", "BoltzTraP2 interpolated the bands from 3,309 k-points that symmetry leaves distinct, and misses further points in and around the overlap by about 2 meV. The crystal's lattice planes lie up to 8.8 Å apart, so each k-point near a band edge was put on a line of 20 across the zone, at right angles to those planes. As a check, the sums were repeated with lines of half as many, and with a Fourier series that is smoother from one line to the next, and on a coarser mesh of the interpolated bands, each time with other random shifts. That changes the given tables of Seebeck coefficients and conductivities by 1% or less, with a coefficient's size taken as at least 86 μV/K and at most 500.", "If the real crystal has a gap, even HSE06 may leave it too narrow or closed, since the structure was relaxed without one, which can move the bonds that set it.", "The undoped crystal's own electrons and holes change the coefficient by 10 μV/K or more up to 10²¹ per cm³ at 300 K, up to 10²¹ at 600 K and up to 10²¹ at 900 K, and the second set's often at heavier doping and lower temperature too. Those values hang on the overlap, and on giving electrons and holes the same relaxation time.", "The undoped values hang on the overlap, and the coefficient above all on the assumption that electrons and holes have the same relaxation time. At 900 K the two sets disagree even in its sign, so the bands alone don't settle it.", "The highest power factor is sought among the dopings of 10¹⁷ to 10²¹ per cm³ that give the coefficient the carriers' own sign, and leave the Fermi level within 0.5 eV of the overlap. At 300, 600 and 900 K it is still rising at one of those limits. At 300, 600 and 900 K its coefficient is under 100 μV/K in size, so the carriers' own conduction of heat would leave a poor thermoelectric."]}, "run_times": {"this_property": ["r²SCAN+SOC single point with band energies, 23 runs (12 atoms, 405 k-points): from 11 s (bands at 8 k-points) to 2.5 min (bands at 189 k-points) on 16 vCPUs, summing to 24 min.", "Gaussian-process model of a hybrid's correction to the bands, 4 runs: 1 to 2 s each on 4 vCPUs (Intel Xeon), summing to 7 s.", "HSE06+SOC single point with band energies, 3 runs (12 atoms, 48 k-points, light settings): from 4.8 min (bands at 16 k-points) to 6.0 min (bands at 20 k-points) on 16 vCPUs (AMD EPYC), summing to 16 min.", "BoltzTraP2, band interpolation and Boltzmann transport, 2 runs (12 atoms, 32 bands, 3,309 irreducible k-points): 4.9 to 5.5 min each on 16 vCPUs (AMD EPYC).", "BoltzTraP2, band interpolation and Boltzmann transport, 2 runs (12 atoms, 32 bands): 3.4 min (2,834 irreducible k-points) and 3.7 min (3,309 irreducible k-points) on 4 vCPUs.", "BoltzTraP2, band interpolation and search for valleys (12 atoms, 32 bands, 669 irreducible k-points): 39 s on 4 vCPUs (AMD EPYC).", "Together these used 14 vCPU-hours."]}}